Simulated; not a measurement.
{"series": "A free film of antipolar orthorhombic (Pbca) ZrO2 with (001) faces, 6 layers of cations thick, at its crystal's own lattice, with n × (H2O taken up) on each face of the cell", "what_changes": "the number n", "about": "These values are gathered from the members' own records, and the series may have further members that aren't given here. A pair of members is compared in the methods that have both. The methods disagree on it if two put it in opposite orders, each by more than any stated margin, and it's otherwise too close to tell if one is within that margin. Signs are counted likewise. A percentage is null where the mean size is within the margin. Agreement between methods doesn't show that they're right.", "quantities": [{"quantity": "the mean surface energy of its two faces, against free H2O at 0 K, in J/m²", "methods_and_checks": ["Single points, in VASP unless another code is named, on r²SCAN+rVV10 structures that the learned potential PET-MAD searched, at 0 K with static nuclei. One-shot HSE06 is HSE06's energy and levels on r²SCAN+rVV10's orbitals, without self-consistency. r²SCAN+rVV10's adsorption energies of water, with no vibrations, against 10 heats measured on oxides' powders: 39% off on average (our mark is 25%), and 10 are too large in size; the changes between them are 59% off (mark 50%), and 26 of 33 go the right way. This missed our marks. r²SCAN+rVV10's adsorption energies of water and ammonia, with no vibrations, against 6 from thermal desorption off single faces of TiO2 and MgO: 24% off on average (our mark is 25%), and 5 are too large in size; the changes between them are 40% off (mark 50%), and 6 of 6 go the right way. This met our marks. r²SCAN+rVV10's surface energies with water, against 7 measured on powders: 62% off on average (our mark is 25%), and 0 are too large in size; the changes between them are 92% off (mark 50%), and 13 of 17 go the right way. This missed our marks. A search with twice the effort, from another seed, found a lower form, by over 0.02 J/m², in 3 of 34 films with an ending or moved ions that keep their phase. The largest gain was 0.09 J/m², or 8% of their mean surface energy. The records give the forms so found, but a film with no such start may have missed as much."], "members": [{"member": "n = 2", "note": "The bare film that its change counts from lies on another cut of the crystal, so that change includes rearranging the film from one cut to the other. The bare film that its change counts from is only metastable, 0.16 J/m² over one that has left the phase, in r²SCAN+rVV10.", "r²SCAN+rVV10": 0.61, "r²SCAN": 0.458, "PBEsol": 0.441, "LDA": 0.47, "one-shot HSE06": 0.429}, {"member": "n = 5", "note": "The bare film that its change counts from lies on another cut of the crystal, so that change includes rearranging the film from one cut to the other. The bare film that its change counts from is only metastable, 0.16 J/m² over one that has left the phase, in r²SCAN+rVV10. Some of its molecules are on no cation, and its levels depend on how those are turned, so they aren't compared.", "r²SCAN+rVV10": -0.377, "r²SCAN": -0.39, "PBEsol": -0.47, "LDA": -0.879, "one-shot HSE06": -0.24}], "agreement": {"margin": 0.02, "all methods": {"on_each_member's_sign": {"agree": 2, "disagree": 0}, "on_each_pair's_order": {"agree": 1, "disagree": 0}}, "r²SCAN against r²SCAN+rVV10": {"on_each_member's_sign": {"agree": 2, "disagree": 0}, "on_each_pair's_order": {"agree": 1, "disagree": 0}, "mean_difference": -0.0825, "mean_absolute_difference_as_percent_of_the_mean_size": 16.7, "mean_absolute_difference_in_changes_between_members_as_percent_of_their_mean_size": 14.1}, "PBEsol against r²SCAN+rVV10": {"on_each_member's_sign": {"agree": 2, "disagree": 0}, "on_each_pair's_order": {"agree": 1, "disagree": 0}, "mean_difference": -0.131, "mean_absolute_difference_as_percent_of_the_mean_size": 26.5, "mean_absolute_difference_in_changes_between_members_as_percent_of_their_mean_size": 7.7}, "LDA against r²SCAN+rVV10": {"on_each_member's_sign": {"agree": 2, "disagree": 0}, "on_each_pair's_order": {"agree": 1, "disagree": 0}, "mean_difference": -0.321, "mean_absolute_difference_as_percent_of_the_mean_size": 65.0, "mean_absolute_difference_in_changes_between_members_as_percent_of_their_mean_size": 36.7}, "one-shot HSE06 against r²SCAN+rVV10": {"on_each_member's_sign": {"agree": 2, "disagree": 0}, "on_each_pair's_order": {"agree": 1, "disagree": 0}, "mean_difference": -0.022, "mean_absolute_difference_as_percent_of_the_mean_size": 32.2, "mean_absolute_difference_in_changes_between_members_as_percent_of_their_mean_size": 32.2}}}, {"quantity": "the film's energy over the compound's usual crystal, against free H2O at 0 K, in meV per cation", "methods_and_checks": ["Single points, in VASP unless another code is named, on r²SCAN+rVV10 structures that the learned potential PET-MAD searched, at 0 K with static nuclei. One-shot HSE06 is HSE06's energy and levels on r²SCAN+rVV10's orbitals, without self-consistency. r²SCAN+rVV10's adsorption energies of water, with no vibrations, against 10 heats measured on oxides' powders: 39% off on average (our mark is 25%), and 10 are too large in size; the changes between them are 59% off (mark 50%), and 26 of 33 go the right way. This missed our marks. r²SCAN+rVV10's adsorption energies of water and ammonia, with no vibrations, against 6 from thermal desorption off single faces of TiO2 and MgO: 24% off on average (our mark is 25%), and 5 are too large in size; the changes between them are 40% off (mark 50%), and 6 of 6 go the right way. This met our marks. r²SCAN+rVV10's surface energies with water, against 7 measured on powders: 62% off on average (our mark is 25%), and 0 are too large in size; the changes between them are 92% off (mark 50%), and 13 of 17 go the right way. This missed our marks. A search with twice the effort, from another seed, found a lower form, by over 0.02 J/m², in 3 of 34 films with an ending or moved ions that keep their phase. The largest gain was 0.09 J/m², or 8% of their mean surface energy. The records give the forms so found, but a film with no such start may have missed as much."], "members": [{"member": "n = 2", "note": "The bare film that its change counts from lies on another cut of the crystal, so that change includes rearranging the film from one cut to the other. The bare film that its change counts from is only metastable, 0.16 J/m² over one that has left the phase, in r²SCAN+rVV10.", "r²SCAN+rVV10": 189.0, "r²SCAN": 166.1, "PBEsol": 162.7, "LDA": 155.9, "one-shot HSE06": 172.6}, {"member": "n = 5", "note": "The bare film that its change counts from lies on another cut of the crystal, so that change includes rearranging the film from one cut to the other. The bare film that its change counts from is only metastable, 0.16 J/m² over one that has left the phase, in r²SCAN+rVV10. Some of its molecules are on no cation, and its levels depend on how those are turned, so they aren't compared.", "r²SCAN+rVV10": -82.8, "r²SCAN": -67.7, "PBEsol": -88.4, "LDA": -216.0, "one-shot HSE06": -11.7}], "agreement": {"margin": 3.0, "all methods": {"on_each_member's_sign": {"agree": 2, "disagree": 0}, "on_each_pair's_order": {"agree": 1, "disagree": 0}}, "r²SCAN against r²SCAN+rVV10": {"on_each_member's_sign": {"agree": 2, "disagree": 0}, "on_each_pair's_order": {"agree": 1, "disagree": 0}, "mean_difference": -3.9, "mean_absolute_difference_as_percent_of_the_mean_size": 14.0, "mean_absolute_difference_in_changes_between_members_as_percent_of_their_mean_size": 14.0}, "PBEsol against r²SCAN+rVV10": {"on_each_member's_sign": {"agree": 2, "disagree": 0}, "on_each_pair's_order": {"agree": 1, "disagree": 0}, "mean_difference": -16.0, "mean_absolute_difference_as_percent_of_the_mean_size": 11.7, "mean_absolute_difference_in_changes_between_members_as_percent_of_their_mean_size": 7.6}, "LDA against r²SCAN+rVV10": {"on_each_member's_sign": {"agree": 2, "disagree": 0}, "on_each_pair's_order": {"agree": 1, "disagree": 0}, "mean_difference": -83.1, "mean_absolute_difference_as_percent_of_the_mean_size": 61.2, "mean_absolute_difference_in_changes_between_members_as_percent_of_their_mean_size": 36.8}, "one-shot HSE06 against r²SCAN+rVV10": {"on_each_member's_sign": {"agree": 2, "disagree": 0}, "on_each_pair's_order": {"agree": 1, "disagree": 0}, "mean_difference": 27.3, "mean_absolute_difference_as_percent_of_the_mean_size": 32.2, "mean_absolute_difference_in_changes_between_members_as_percent_of_their_mean_size": 32.2}}}, {"quantity": "the energy of the change from the bare film, against free H2O at 0 K, in eV for each (H2O taken up)", "methods_and_checks": ["Single points, in VASP unless another code is named, on r²SCAN+rVV10 structures that the learned potential PET-MAD searched, at 0 K with static nuclei. One-shot HSE06 is HSE06's energy and levels on r²SCAN+rVV10's orbitals, without self-consistency. r²SCAN+rVV10's adsorption energies of water, with no vibrations, against 10 heats measured on oxides' powders: 39% off on average (our mark is 25%), and 10 are too large in size; the changes between them are 59% off (mark 50%), and 26 of 33 go the right way. This missed our marks. r²SCAN+rVV10's adsorption energies of water and ammonia, with no vibrations, against 6 from thermal desorption off single faces of TiO2 and MgO: 24% off on average (our mark is 25%), and 5 are too large in size; the changes between them are 40% off (mark 50%), and 6 of 6 go the right way. This met our marks. r²SCAN+rVV10's surface energies with water, against 7 measured on powders: 62% off on average (our mark is 25%), and 0 are too large in size; the changes between them are 92% off (mark 50%), and 13 of 17 go the right way. This missed our marks. A search with twice the effort, from another seed, found a lower form, by over 0.02 J/m², in 3 of 34 films with an ending or moved ions that keep their phase. The largest gain was 0.09 J/m², or 8% of their mean surface energy. The records give the forms so found, but a film with no such start may have missed as much."], "members": [{"member": "n = 2", "note": "The bare film that its change counts from lies on another cut of the crystal, so that change includes rearranging the film from one cut to the other. The bare film that its change counts from is only metastable, 0.16 J/m² over one that has left the phase, in r²SCAN+rVV10.", "r²SCAN+rVV10": -2.251, "r²SCAN": -2.065, "PBEsol": -1.858, "LDA": -2.22, "one-shot HSE06": -1.893}, {"member": "n = 5", "note": "The bare film that its change counts from lies on another cut of the crystal, so that change includes rearranging the film from one cut to the other. The bare film that its change counts from is only metastable, 0.16 J/m² over one that has left the phase, in r²SCAN+rVV10. Some of its molecules are on no cation, and its levels depend on how those are turned, so they aren't compared.", "r²SCAN+rVV10": -1.553, "r²SCAN": -1.387, "PBEsol": -1.346, "LDA": -1.78, "one-shot HSE06": -1.2}], "agreement": {"margin": 0.03, "all methods": {"on_each_member's_sign": {"agree": 2, "disagree": 0}, "on_each_pair's_order": {"agree": 1, "disagree": 0}}, "r²SCAN against r²SCAN+rVV10": {"on_each_member's_sign": {"agree": 2, "disagree": 0}, "on_each_pair's_order": {"agree": 1, "disagree": 0}, "mean_difference": 0.176, "mean_absolute_difference_as_percent_of_the_mean_size": 9.3, "mean_absolute_difference_in_changes_between_members_as_percent_of_their_mean_size": 2.9}, "PBEsol against r²SCAN+rVV10": {"on_each_member's_sign": {"agree": 2, "disagree": 0}, "on_each_pair's_order": {"agree": 1, "disagree": 0}, "mean_difference": 0.3, "mean_absolute_difference_as_percent_of_the_mean_size": 15.8, "mean_absolute_difference_in_changes_between_members_as_percent_of_their_mean_size": 26.6}, "LDA against r²SCAN+rVV10": {"on_each_member's_sign": {"agree": 2, "disagree": 0}, "on_each_pair's_order": {"agree": 1, "disagree": 0}, "mean_difference": -0.098, "mean_absolute_difference_as_percent_of_the_mean_size": 6.8, "mean_absolute_difference_in_changes_between_members_as_percent_of_their_mean_size": 37.0}, "one-shot HSE06 against r²SCAN+rVV10": {"on_each_member's_sign": {"agree": 2, "disagree": 0}, "on_each_pair's_order": {"agree": 1, "disagree": 0}, "mean_difference": 0.355, "mean_absolute_difference_as_percent_of_the_mean_size": 18.7, "mean_absolute_difference_in_changes_between_members_as_percent_of_their_mean_size": 0.7}}}, {"quantity": "the mean surface stress, in N/m", "methods_and_checks": ["Single points, in VASP unless another code is named, on r²SCAN+rVV10 structures that the learned potential PET-MAD searched, at 0 K with static nuclei. One-shot HSE06 is HSE06's energy and levels on r²SCAN+rVV10's orbitals, without self-consistency. It hasn't been checked against measurements. A search with twice the effort, from another seed, found a lower form, by over 0.02 J/m², in 3 of 34 films with an ending or moved ions that keep their phase. The largest gain was 0.09 J/m², or 8% of their mean surface energy. The records give the forms so found, but a film with no such start may have missed as much."], "members": [{"member": "n = 2", "note": "The bare film that its change counts from lies on another cut of the crystal, so that change includes rearranging the film from one cut to the other. The bare film that its change counts from is only metastable, 0.16 J/m² over one that has left the phase, in r²SCAN+rVV10.", "r²SCAN+rVV10": 0.61}, {"member": "n = 5", "note": "The bare film that its change counts from lies on another cut of the crystal, so that change includes rearranging the film from one cut to the other. The bare film that its change counts from is only metastable, 0.16 J/m² over one that has left the phase, in r²SCAN+rVV10. Some of its molecules are on no cation, and its levels depend on how those are turned, so they aren't compared.", "r²SCAN+rVV10": -1.09}]}]}